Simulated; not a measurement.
{"formula": "CoZrSbO6", "space_group": "P4_2nm", "property": "lattice thermal conductivity", "of": {"temperature_K": 300}, "method": {"name": "the phonons' Boltzmann equation with three-phonon, four-phonon and isotope scattering but none by spins, and wave-like tunnelling between branches, on forces from r²SCAN+U", "program": "The DFT code, phono3py 4.13 and FourPhonon 1.3, with our own scripts for the force constants", "known_error": "In our test of r²SCAN near 300 K on 44 crystals that are bonded in three dimensions, it lay typically 13% above single crystals' measured values and 50% above polycrystals', and one in ten was off by a factor of 2. None of those was a metal or a magnet, or held hydrogen."}, "notes": ["The crystal is taken as perfectly ordered, and any mixing of its elements on one kind of site, as in a solid solution, would usually lower the conductivity, and greatly if their masses differ widely.", "The conductivity is a mean over directions, for the perfect lattice as it is at 0 K, whether or not that survives to this temperature.", "The force constants were fitted to the forces in 40 randomly displaced supercells, with Born charges found by perturbation theory with PBEsol+U, on the crystal as relaxed in that, with a U of 3.32 eV on Co.", "The strongest bonds set the cubic forces' share, which says little of a loosely held atom.", "The carriers' medians are weighted by the heat that each mode carries, and that of the free path needn't be the product of the other two. These medians follow whichever modes still carry the heat, so more scattering can raise them.", "Branches are counted from the lowest at each wavevector.", "The phonons' mesh has 405 wavevectors, and a listed mode's share of the heat is that of all its equivalent wavevectors together. The modes nearest Γ also stand for the longer waves that the mesh misses, so their shares, and those of the lowest frequencies, depend on the mesh.", "Tunnelling between branches is in the conductivity, and is left out of the shares of the heat and of the medians.", "The heat capacity and the diffusivity too are the vibrations' alone.", "Wavevectors q are in the reciprocal axes of the conventional cell.", "The values leave out spin–orbit coupling.", "The remaining notes are on the crystal's structure and ground state.", "In our tests on oxides, the gap in r²SCAN with a U missed measured ones by 0.5 eV on average, and was about as often too wide as too narrow.", "r²SCAN+U can choose the wrong magnetic order, or give one to a crystal that really has none."], "caution": "Some of these results are doubtful; see the notes after them.", "values": {"conductivity_W_per_m_K": 8.1, "conductivity_by_axis_W_per_m_K": {"a": 8.0, "b": 8.0, "c": 8.4}, "isotopically_pure_conductivity_W_per_m_K": 8.2, "conductivity_in_100_nm_grains_W_per_m_K": 5.5, "conductivity_by_axis_within_one_100_nm_grain_W_per_m_K": {"a": 5.6, "b": 5.6, "c": 5.1}, "frequency_below_which_heat_is_carried_in_100_nm_grains_cm-1": {"50%": 97, "90%": 269}, "percent_of_heat_by_the_lowest_three_branches_in_100_nm_grains": 56, "lattice_thermal_diffusivity_mm2_per_s": 3.0, "isochoric_heat_capacity_MJ_per_m3_K": 2.71, "heat_carriers": {"median_free_path_nm": null, "median_speed_km_per_s": 3.6, "median_lifetime_ps": null, "percent_of_heat_capacity_that_carries_half_the_heat": null}, "frequency_below_which_heat_is_carried_cm-1": {"50%": 77, "90%": 222}, "percent_of_heat_by_frequency_cm-1": {"0 to 50": 21, "50 to 100": 46, "100 to 150": 15, "150 to 200": 5, "200 to 250": 5, "250 to 300": 3, "over 300": 5}, "percent_of_heat_by_branch": {"1": 27, "2": 18, "3": 23, "4": 5, "5": 5, "6": 2, "7 to 54": 20}, "modes_that_carry_the_most_heat": [{"branch": 3, "at": "q = (1/9, 0, 1/5)", "equivalent_wavevectors": 8, "frequency_cm-1": 79, "speed_km_per_s": 7.3, "lifetime_ps": null, "percent_of_heat": null}, {"branch": 1, "at": "q = (1/9, 0, 0)", "equivalent_wavevectors": 4, "frequency_cm-1": 31, "speed_km_per_s": 3.9, "lifetime_ps": null, "percent_of_heat": null}, {"branch": 3, "at": "q = (0, 0, 1/5)", "equivalent_wavevectors": 2, "frequency_cm-1": 58, "speed_km_per_s": 8.0, "lifetime_ps": null, "percent_of_heat": null}, {"branch": 3, "at": "q = (1/9, 0, 0)", "equivalent_wavevectors": 4, "frequency_cm-1": 52, "speed_km_per_s": 6.5, "lifetime_ps": null, "percent_of_heat": null}, {"branch": 1, "at": "q = (1/9, 0, 1/5)", "equivalent_wavevectors": 8, "frequency_cm-1": 39, "speed_km_per_s": 3.6, "lifetime_ps": null, "percent_of_heat": null}, {"branch": 2, "at": "q = (1/9, 1/9, 0)", "equivalent_wavevectors": 4, "frequency_cm-1": 44, "speed_km_per_s": 3.6, "lifetime_ps": null, "percent_of_heat": null}, {"branch": 2, "at": "q = (0, 0, 1/5)", "equivalent_wavevectors": 2, "frequency_cm-1": 28, "speed_km_per_s": 3.7, "lifetime_ps": null, "percent_of_heat": null}, {"branch": 1, "at": "q = (0, 0, 1/5)", "equivalent_wavevectors": 2, "frequency_cm-1": 28, "speed_km_per_s": 3.7, "lifetime_ps": null, "percent_of_heat": null}], "heat_capacity_weighted_anharmonic_linewidth_percent_of_frequency": 2.0, "cubic_forces_at_classical_thermal_displacements_percent_of_harmonic": 14, "four_phonon_percent_of_heat_carrying_phonons_scattering": 5, "tunnelling_percent_of_conductivity": 8}, "structure": {"cell": {"a": 4.704, "c": 9.405}, "sites": [["Co", "2a", 0, 0, 0], ["Zr", "2a", 0, 0, 0.3307], ["Sb", "2a", 0, 0, 0.6681], ["O", "4c", 0.1878, 0.1878, 0.832], ["O", "4c", 0.2008, 0.2008, 0.5089], ["O", "4c", 0.2029, 0.2029, 0.1654]], "relaxed_in": "r²SCAN+U (U = 2.3 eV on Co)", "starting_structure": "a calculated one from the Alexandria database"}, "ground_state": {"method": "r²SCAN+U", "program": "dft", "energy_above_hull_meV_per_atom": 79, "magnetic_order": "antiferromagnetic", "kind_of_order_is_decided_in_this_method": false}, "notes_on_the_results": {"notes": ["Those differ slightly, which adds to the error of any difference between the runs, and can by itself fail a check.", "The forces are those of the antiferromagnetic state that was calculated, at 0 K. Its spins or orbitals then have less symmetry than the crystal, so the fit averages the force constants over their domains, and misses the harmonic forces by 1.5%. Heat that the spins carry is left out, and so is their scattering of phonons. That scattering would lower the lattice's part, above all where the spins are disordered. In our test at 300 K, MnF₂, MnO and MnTe, and NiO and Fe₂O₃ with a U, came out at 0.7 to 1.4 times their measured conductivities, but Cr₂O₃ at 3.4 times.", "In a piezoelectric crystal single modes' lifetimes are sensitive to the dynamical quadrupoles, which are left out. So the listed modes have no lifetimes or shares of the heat, and only the speed is given for the carriers.", "The conductivity would be 5% higher without four-phonon scattering, and 1% higher in the relaxation-time approximation.", "Our own correction for the longest sound waves, which phono3py's mesh samples poorly, gives 15% of the conductivity.", "The grains' walls are taken to scatter every phonon. The conductivity in grains includes 0.62 W/(m K) of tunnelling, which was calculated again with the walls' scattering added to the modes' widths. The values by axis within one grain include tunnelling.", "Tunnelling isn't calculated again for the mean values without four-phonon scattering and with one isotope of each element, but is held at 0.62 W/(m K).", "By the fitted force constants, the lowest optical mode at Γ is 86 cm⁻¹, moving the atoms mostly perpendicular to c, with 64% of its kinetic energy on Zr and 23% on Sb; and the lowest mode of the waves that double the cell, at Z, is 58 cm⁻¹, moving the atoms mostly perpendicular to c, with 44% of its kinetic energy on Zr, 28% on Sb, 14% on O and 14% on Co. A mode can be low because its atoms are heavy, so these shares needn't show which atom is held most loosely.", "A separate calculation of its harmonic spectrum, by frozen waves, found no imaginary mode at its own wavevectors.", "The remaining notes are on the crystal's structure and ground state.", "In r²SCAN+U, a start with all its Co switched from high to low spin relaxes to about 48 meV per switched Co above the ground state. A start with 1 of a cell's 2 Co atoms switched from high to low spin relaxes to about 79 meV per switched Co above the ground state. Any remaining spins were started parallel, so each figure includes whatever that costs against their best order. The balance between spin states depends strongly on the U, so the real crystal may be in another.", "A state with lower spins lies too close for these few starts to rule it out, so the kind of order isn't decided."]}, "run_times": {"this_property": ["Drawing of randomly displaced supercells: 2 s on 4 vCPUs (AMD EPYC).", "r²SCAN+U single point, 43 runs (spin-polarised): from 76 s (144 atoms, 4 k-points) to 10 min (180 atoms, 9 k-points) on 16 vCPUs, summing to 3.1 h.", "r²SCAN+U single point (108 atoms, 8 k-points, spin-polarised): 25 min on 16 vCPUs (Intel Xeon).", "PBEsol+U single point, 2 runs (36 atoms, 24 k-points, spin-polarised): 25 to 58 s each on 4 vCPUs.", "PBEsol+U single point (36 atoms, 90 k-points, spin-polarised): 42 s on 16 vCPUs (Intel Xeon).", "PBEsol+U search for the lowest filling of the orbitals (36 atoms, 12 k-points, spin-polarised, light settings): 5.5 min on 4 vCPUs (Intel Xeon).", "PBEsol+U relaxation (36 atoms, 24 k-points, spin-polarised, 6 steps): 36 s on 16 vCPUs (Intel Xeon).", "PBEsol+U single point with band energies, 2 runs (36 atoms, 90 k-points, spin-polarised): 59 s (bands at 22 k-points) and 94 s (bands at 67 k-points) on 16 vCPUs (Intel Xeon).", "PBEsol+U DFPT permittivity and Born charges with their ground state (36 atoms, 60 k-points, further k-points of its own for the field's response, spin-polarised): 4.4 min on 16 vCPUs (Intel Xeon).", "phono3py and FourPhonon, phonon Boltzmann transport with three-phonon scattering and randomly sampled four-phonon processes, after a fit of force constants to given forces (18 atoms, 405 three-phonon q-points): 2.9 min on 16 vCPUs (Intel Xeon).", "Together these used 59 vCPU-hours."]}}